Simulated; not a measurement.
{"fragment": "Ru(MeCp)2", "formula": "RuC12H14", "covered_by": "H*, 16 in the cell, or 10.1 a nm²", "abbreviations": {"MeCp": "methylcyclopentadienyl, C6H7"}, "face": "Ru(0001)", "about": "Part of a network of reactions for the thermal atomic layer deposition of Ru on itself. The slab was cut from the crystal at rev-vdW-DF2's lattice (a = 2.711, c = 4.276 Å), and is 6.4 Å thick, with its lowest 50% of atoms held. In rev-vdW-DF2's tests of this slab with Cl, CO and an adatom, a finer k-mesh than the energies' moved an energy of adsorption by up to 0.01 eV (0.5%), a wider cell (where the site was the same) by 0.01 eV (0.6%), and more held layers by 0.07 eV (3.3%), where the percentages are of those energies' mean size.", "method": "Plane-wave PAW DFT in our DFT code. rev-vdW-DF2 made the structures and vibrations, from starts that learned potentials proposed, and r²SCAN+rVV10, optB88-vdW and RPBE are single points on those structures. optB88-vdW is close kin to rev-vdW-DF2, so their agreement shows little. RPBE has no dispersion, so it binds large fragments too weakly, to the slab and to each other. A star marks what is adsorbed. Energies are electronic, with no zero-point energy unless they say so. PET-MAD ran with D3 dispersion. The slab is Ru100, with its lowest 50 atoms held, in a cell of 1.59 nm² by 27.5 Å, with a dipole correction. Its k-mesh is 2×2 shifted for structures and 3×3 shifted for energies, which are extrapolated from a Gaussian smearing of 0.2 eV. Each energy had a search for lower electronic states. rev-vdW-DF2's also tested for a magnet, and the other methods have spin only where it found one. In a bond or a structure the slab's atoms are marked (s) and the layer's (l), and z is from the slab's highest atom under the layer alone. Atoms count as bonded within 1.22 times the sum of their covalent radii plus 0.1 Å, and hollows of different stacking aren't told apart. Wavenumbers are with the slab held still, so by the reduced mass the stretch of a bond to one of its atoms is too low, by up to about half where that atom is much the lighter. The layer is held still too, so the stretch of a heavy atom's bond to one of its light atoms can be several times too low. The layer's copies are spectators, and whatever the equation names is added to them. Every structure has that same count, which stay whole on the slab but are arranged anew, and its energy is taken against the layer alone, as its own search arranged it, which needn't be the lowest way. What is added can squeeze the spectators into the rest of a small cell, which can cost more than on a wide face at this coverage. Only a metal atom that is added, bare or in a complex, may bond to spectators, and not if one of its ligands is their like. Any other bond to one counts as another species, and so as another step. Whether such a layer would form, or last at a process's temperature, isn't tested here.", "the_layer_alone_in_rev-vdW-DF2": {"copies_by_their_bonds": {"H to 3 Ru": 16}}, "known_errors": ["Against 9 binding energies of H, O and small molecules on Ru, Rh and Ir, derived from measurements, the mean absolute error was 0.33 eV (29% of the mean size) in rev-vdW-DF2, 0.49 (43%) in r²SCAN+rVV10, 0.33 (29%) in optB88-vdW and 0.29 (25%) in RPBE. In rev-vdW-DF2, all of them were too strong. RPBE's error is mostly that of NH₃ and two alkanes, which it binds too weakly or not at all. In rev-vdW-DF2, 7 differences between them of over 0.2 eV (0.61 on average) were 25% off, and 100% had the right sign. So rev-vdW-DF2 missed our pass mark (0.2 eV and 25%, with differences under 50% off and 85% right in sign). Trends between faces are barely tested. No measured case had a halogen, a precursor or a large ligand, or was on Mo or a compound.", "In all 26 whole reactions that were checked against tabulated enthalpies (of metal halides, carbonyls and RuO₄), all four methods put the way from the gaseous precursor to the film too far uphill, by a mean 1.6 to 1.9 eV a molecule (47% to 57% of the mean size). Their spread doesn't show this error, and how it's shared among the steps is unknown.", "That check is of clean faces. Among spectators only two values were checked, water's binding among O on Ru and CO's barrier to burning among O on Rh (with 0.44 of a layer, against the measured 0.5), and the mean absolute error was 0.18 eV (20% of the mean size) in rev-vdW-DF2, 0.33 (37%) in r²SCAN+rVV10, 0.18 (21%) in optB88-vdW and 0.27 (30%) in RPBE. These are too few for a pass.", "A lower arrangement may exist. A fragment that is no step's reactant has seldom had such a start.", "Of 161 random states and tops on covered faces, a search twice as long from another seed found one lower by over 0.1 eV for 29 (18%), by 1.12 eV at most, and only a higher one for 25. It found one for 1 of the 2 that had none.", "In 14 random cases with no spin in the narrower cells, VASP's r²SCAN+rVV10 gave the saddles' heights over their two ends within 0.008 eV of this program's on average (1.0% of their mean size), and 0.04 eV at worst."], "search": "The learned potential PET-MAD relaxed 56 starts, and then 32 changes to the lowest. The starts brought the free molecule down onto the layer or into a hole in it, or took its poses from the clean face, so a lower form may lie behind a barrier. Another learned potential relaxed the lowest again. DFT relaxed 6 of the proposed structures.", "reaction": "Ru(MeCp)2(g) → Ru(MeCp)2*", "its_energy_eV": {"covered": {"rev-vdW-DF2": -1.11, "r²SCAN+rVV10": -1.45, "optB88-vdW": -1.11, "RPBE": 0.71, "range": "2.16 eV, 197% of their mean size (0.34 eV without RPBE)", "signs": "differ, but only by RPBE's"}, "clean": {"rev-vdW-DF2": -1.3, "r²SCAN+rVV10": -1.64, "optB88-vdW": -1.27, "RPBE": 0.49}}, "rise_from_the_clean_face_eV": {"rev-vdW-DF2": 0.18, "r²SCAN+rVV10": 0.19, "optB88-vdW": 0.15, "RPBE": 0.22, "range": "0.07 eV, 38% of their mean size (0.04 eV without RPBE)", "signs": "agree"}, "in_rev-vdW-DF2": {"bonded": "C to 1 Ru (×2); C to 2 Ru; H to 1 Ru", "bonded_on_the_clean_face": "C to 1 Ru (×2); C to 2 Ru; H to 1 Ru", "bonds_to_the_slab_Å": {"C9–Ru(s)": [2.41], "C11–Ru(s)": [2.32, 2.54], "H12–Ru(s)": [1.93], "C13–Ru(s)": [2.43]}, "own_bonds_Å": {"Ru1–C6": 2.21, "C2–C6": 1.49, "Ru1–C7": 2.2, "C6–C7": 1.43, "Ru1–C9": 2.19, "C7–C9": 1.44, "Ru1–C11": 2.22, "C9–C11": 1.49, "C11–H12": 1.16, "Ru1–C13": 2.19, "C6–C13": 1.45, "C11–C13": 1.49, "Ru1–C19": 2.2, "C15–C19": 1.5, "Ru1–C20": 2.18, "C19–C20": 1.44, "Ru1–C22": 2.17, "C20–C22": 1.43, "Ru1–C24": 2.17, "C22–C24": 1.44, "Ru1–C26": 2.18, "C19–C26": 1.44, "C24–C26": 1.43}, "bader_charge_e": 0.06, "bader_charges_e": {"Ru1": 0.64, "C2": 0.04, "C6": -0.07, "C7": -0.1, "C9": -0.21, "C11": -0.27, "C13": -0.21, "C15": 0.04, "C19": -0.07, "C20": -0.1, "C22": -0.1, "C24": -0.1, "C26": -0.1}, "work_function_eV": {"the_layer_alone": 5.28, "with_it": 3.98}, "wavenumbers_cm-1": "23 34 39 57 62 96 105 126 154 167 170 195 247 308 316 341 380 402 409 430 439 525 550 578 594 603 616 724 746 769 806 812 818 832 838 853 875 891 908 916 961 968 1008 1012 1015 1018 1028 1039 1089 1115 1164 1216 1221 1227 1290 1318 1330 1357 1361 1371 1375 1423 1426 1431 1441 1444 1457 2355 2921 2931 2987 2989 3011 3024 3082 3086 3125 3128 3131 3137 3149", "to_the_nearest_spectators_Å": ["H4–H(l) 2.42", "H18–H(l) 2.74", "H4–H(l) 2.92"], "structure_Å": "Ru1 0.00 0.00 4.06; C2 1.65 2.87 3.69; H3 1.16 3.38 4.54; H4 1.89 3.64 2.94; H5 2.60 2.44 4.04; C6 0.76 1.83 3.10; C7 -0.67 1.84 3.07; H8 -1.30 2.61 3.50; C9 -1.15 0.70 2.33; H10 -2.18 0.34 2.33; C11 0.03 -0.06 1.84; H12 0.02 -1.22 1.87; C13 1.22 0.67 2.36; H14 2.24 0.29 2.37; C15 0.20 -3.30 4.16; H16 0.23 -4.16 4.85; H17 1.12 -3.32 3.56; H18 -0.65 -3.44 3.48; C19 0.08 -2.02 4.93; C20 -1.14 -1.37 5.32; H21 -2.14 -1.72 5.07; C22 -0.82 -0.19 6.07; H23 -1.53 0.50 6.50; C24 0.61 -0.10 6.14; H25 1.18 0.68 6.64; C26 1.16 -1.22 5.44; H27 2.22 -1.44 5.31; Ru(s) -1.35 0.96 -0.05; Ru(s) 0.02 -1.40 -0.05; Ru(s) 1.39 0.96 -0.04; H(l) 2.74 4.85 1.03; H(l) 0.00 -4.48 1.03; H(l) 0.02 4.85 1.05"}, "run_times": ["a search for a fragment's layers with the learned potential PET-MAD (138 atoms): 2,236 s on 16 vCPUs (AMD EPYC).", "anneals by molecular dynamics, and relaxations with a learned potential, and not DFT (116 atoms): 110 s on one shared H100.", "relaxations with a learned potential, and not DFT, 2 runs (116 to 143 atoms): 1 to 2 s each on one shared H100.", "rev-vdW-DF2 relaxation of a slab in our DFT code, 11 runs (116 to 143 atoms): 65 to 2,887 s each on 16 vCPUs (AMD EPYC, Intel Xeon).", "rev-vdW-DF2 single point on a slab in our DFT code, with a search for lower electronic states, 4 runs (116 to 143 atoms): 39 to 1,061 s each on 16 vCPUs (AMD EPYC).", "a search for a fragment's poses with the learned potential PET-MAD (127 atoms): 1,724 s on 16 vCPUs (Intel Xeon).", "a search for a fragment's poses among spectators with the learned potential PET-MAD (143 atoms): 529 s on 16 vCPUs (AMD EPYC).", "r²SCAN+rVV10 single point on a slab in our DFT code, with a search for lower electronic states, 2 runs (116 to 143 atoms): 326 to 609 s each on 16 vCPUs (AMD EPYC).", "optB88-vdW single point on a slab in our DFT code, with a search for lower electronic states, 2 runs (116 to 143 atoms): 128 to 269 s each on 16 vCPUs (AMD EPYC, Intel Xeon).", "RPBE single point on a slab in our DFT code, with a search for lower electronic states, 2 runs (116 to 143 atoms): 71 to 579 s each on 16 vCPUs (AMD EPYC, Intel Xeon).", "rev-vdW-DF2 force constants of an adsorbate by finite differences in our DFT code, 5 runs (143 atoms): 1,323 to 5,341 s each on 16 vCPUs (AMD EPYC, Intel Xeon)."]}